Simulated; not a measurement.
{"formula": "SrBi5O9", "space_group": "P1", "property": "orbital make-up of the electronic states", "method": {"name": "r²SCAN+rVV10, with Löwdin's projections of the states", "program": "our DFT code", "known_error": "In our tests on 61 crystals, our DFT code and VASP agreed within 0.05 eV on a centre and 1 point on a share nine times in ten, but another choice of orbitals often changes a share by 10 to 60% of itself, and typically moves a centre by 0.1 eV, or by 0.3 for an early metal's d and 0.7 for a metal's p."}, "notes": ["Our DFT code projects the states on free atoms' orbitals, made orthogonal by Löwdin's method, and our own script averages over energy, so counts and shares are approximate.", "A shell's centre is the mean energy of the middle 80% of its filled states, over all its element's atoms, and its marks are the means around their 10% and 90% points. Its count includes its share of the bonds, so a formally empty shell has one too.", "What a shell has below the lowest energy that is counted, as in the 2s bands of N, O and F, is left out, so its count can be short.", "Energies are from the Fermi level, and states are counted down to −12 eV, or −17 for Bi 6s. A shell may have gaps between its marks, so its centre is a mean and needn't be a level. Weight in a distant band can pull a mark far out, and the centre too.", "Densities of states are of both spins, and are converged to about 5%, except beside narrow peaks and in dips. Those at the Fermi level are averaged over about 0.1 eV, so beside a steep edge they take in its tail.", "The rest of the states lies in shells that aren't named, such as most elements' outer s, or in no orbital, as between the atoms. Most metals' empty p shells aren't projected on, so their neighbours' counts and shares take in part of that weight.", "The empty d shell of Sr is projected on for the shares, and not for the counts.", "The d shell of Sr is wide enough to take in part of the neighbours' states, so its weight at the Fermi level can be too high.", "These states are calculated without spin–orbit coupling, which would split Bi 6p."], "caution": "The crystal's structure or ground state is in some doubt; see the notes after the results.", "values": {"filled_shells": {"Bi 6s": {"electrons_per_atom": 1.6, "centre_eV": -9.33, "lower_mark_eV": -11.3, "upper_mark_eV": -1.9}, "Bi 6p": {"electrons_per_atom": 1.4, "centre_eV": -4.65, "lower_mark_eV": -6.1, "upper_mark_eV": -2.4}, "O 2p": {"electrons_per_atom": 5.0, "centre_eV": -3.43, "lower_mark_eV": -6.3, "upper_mark_eV": -1.8}}, "states_at_the_fermi_level_per_eV_per_atom": 0.047, "mean_states_per_eV_per_atom_in_ranges_from_the_fermi_level": {"−1.5 to 0 eV": 0.15, "−0.3 to 0 eV": 0.049, "0 to 0.3 eV": 0.046, "0 to 1.5 eV": 0.064}, "shares_at_the_fermi_level_percent": {"O 2p": 59, "Bi 6s": 24, "Bi 6p": 10, "Sr 4d": 1, "the rest": 6}, "states_at_the_fermi_level_per_eV_per_atom_of_its_element": {"Sr 4d": 0.007, "Bi 6s": 0.034, "Bi 6p": 0.014, "O 2p": 0.046}}, "structure": {"cell": {"a": 3.94, "b": 6.837, "c": 9.529, "alpha": 89.96, "beta": 87.7, "gamma": 91.51}, "sites": [["Sr", "1a", 0, 0, 0], ["Bi", "1a", 0.0285, 0.362, 0.6452], ["Bi", "1a", 0.4905, 0.1686, 0.3195], ["Bi", "1a", 0.4959, 0.4827, 0.9626], ["Bi", "1a", 0.5826, 0.8376, 0.6561], ["Bi", "1a", 1.103, 0.6703, 0.3042], ["O", "1a", 0.0665, 0.3149, 0.8639], ["O", "1a", 0.0907, 0.7849, 0.5765], ["O", "1a", -0.1138, 0.9654, 0.2768], ["O", "1a", 0.4823, 0.2062, 0.1018], ["O", "1a", 0.5155, 0.8702, 0.8682], ["O", "1a", 0.5918, 0.5206, 0.7177], ["O", "1a", 0.6276, 0.144, 0.6069], ["O", "1a", 0.6962, 0.4678, 0.3482], ["O", "1a", 1.0702, 0.6408, 0.0854]], "relaxed_in": "r²SCAN+rVV10", "starting_structure": "a calculated one from the Materials Project"}, "ground_state": {"method": "r²SCAN+rVV10", "program": "our DFT code", "energy_above_hull_meV_per_atom": 91, "magnetic_order": "none"}, "notes_on_the_results": {"notes": ["Within 1.5 eV of the Fermi level the density of states, per eV and atom and averaged over about 0.1 eV, is highest (0.53) at the lower end of that range. Within 1.5 eV of the Fermi level it is lowest (0.035) at −1.00 eV.", "The remaining notes are on the crystal's structure and ground state.", "The crystal's relaxation moved far from the starting structure.", "Started from a learned potential's guess instead, DFT relaxes the crystal into another form, with space group P1 and 16.86 Å³ per atom, which is 10 meV per atom lower, and which the energy above the hull doesn't count."]}, "run_times": {"this_property": ["Our DFT code, r²SCAN+rVV10 single point with density of states, 2 runs (15 atoms, 180 k-points, 1,190-point k-mesh for the density of states): 2.5 to 3.0 min each on 16 vCPUs (AMD EPYC).", "Of these, the runs added for the analysis of the shells (methods run: r²SCAN+rVV10) used 48 vCPU-minutes.", "Of these, the runs added for the analysis of the Fermi level (methods run: r²SCAN+rVV10) used 41 vCPU-minutes.", "A calculation may also rest on runs that weren't added for it."]}}